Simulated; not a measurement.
{"formula": "GdVOSe2", "space_group": "C2/m", "property": "Mössbauer parameters", "of": {"nucleus": "155Gd"}, "method": {"name": "r²SCAN", "program": "dft", "known_error": "In our tests its isomer shifts missed 17 measured ones by 0.02 mm/s on average, of a range of 0.7."}, "notes": ["The parameters are for atoms at rest. Velocities are for the γ ray of 86.5 keV. The coupling is eQVzz, for the ground level's tabulated quadrupole moment Q of +1270 mb (Stone, IAEA, INDC(NDS)-0833, 2021).", "The isomer shift is against a source in SmPd₃, from the density at the nucleus by a straight line that is fitted to the measured shifts of 17 sites. Thirteen of those sites are in closely related silicides, and none is in an oxide. In our tests on three metals, Vzz was 0.4 to 1.6 times the measured one.", "Spin–orbit coupling is left out, which can move the gradients at and beside Gd. In our tests it moved some heavy elements' by next to nothing, and Bi's in Bi₂Se₃ by over half.", "The gradients are those of the magnetic state, whose order, uneven filling of the orbitals or slight distortion can give a site a gradient or an asymmetry that the structure's symmetry forbids.", "The remaining notes are on the crystal's structure and ground state.", "r²SCAN can give a metal moments that are too large, or that the real one lacks, and can choose the wrong order."], "caution": "The crystal's structure or ground state is in some doubt; see the notes after the results.", "structure": {"cell": {"a": 11.608, "b": 3.747, "c": 8.38, "beta": 91.98}, "sites": [["Gd", "4i", 0.2277, 0, 0.3113], ["V", "2a", 0, 0, 0], ["V", "2d", 0, 0.5, 0.5], ["O", "4i", 0.3346, 0, 0.5576], ["Se", "4i", 0.0537, 0, 0.703], ["Se", "4i", 0.3547, 0, 0.9554]], "relaxed_in": "r²SCAN", "starting_structure": "a guess, made by putting other elements into another crystal's structure, and relaxing or resizing it with learned potentials"}, "values": {"sites": {"Gd": {"isomer_shift_mm_per_s": 0.6, "quadrupole_coupling_mm_per_s": 7.86, "Vzz_1e21_V_per_m2": 17.9, "asymmetry": 0.35, "Vzz_axis": "at 66° to its shortest bond (to O)"}}}, "ground_state": {"method": "r²SCAN", "program": "dft", "energy_above_hull_meV_per_atom": 38, "magnetic_order": "antiferromagnetic"}, "notes_on_the_results": {"notes": ["No hyperfine field is given, since in our tests at Eu and Gd its contact part was 3 to 8 times the whole measured field.", "The remaining notes are on the crystal's structure and ground state.", "The ground state's bands, in r²SCAN, touch or overlap only slightly, and that functional can close a real gap."]}, "run_times": {"this_property": ["r²SCAN single point with electric field gradients, 2 runs (20 atoms, spin-polarised): 1.7 min (528 k-points) and 2.3 min (264 k-points) on 16 vCPUs."]}}